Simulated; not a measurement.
{"formula": "Cs2U2PuTe6", "space_group": "C2/m", "property": "magnetic ground state among collinear orders", "method": {"name": "r²SCAN+rVV10", "program": "dft", "known_error": "On compounds of Ce, Yb and the actinides in our tests, it told rightly whether a magnet has a net moment or is an antiferromagnet in 29 of 41, and gave moments to 30 of 43 that have no magnetic order."}, "notes": ["The moments are spins alone, and a site's is that within a sphere whose radius is about 0.4 of its atom's shortest bond.", "A label such as Te1 counts that element's sites, in the structure's order.", "The values with spin–orbit coupling rest on a further run, with no atom moved and the spins started along c. All the others leave it out. A small change in an actinide's spin doesn't show that the coupling matters little.", "A partly filled 5f shell has several states in r²SCAN, and a calculation can end in one that is up to 0.1 eV per atom above the lowest, with another gap and another ranking of the magnetic orders.", "The moments on uranium and plutonium are the spins alone, without the orbital moment, which opposes the spin and is usually as large or larger. The real moments on uranium and plutonium, and their order, may be quite different, or they may vanish. With five 5f electrons plutonium's real moment is about 1 μB at most, and with six it is zero, so a larger spin here doesn't mean a larger real moment.", "The ground state's two gaps alone don't show whether spin–orbit coupling has inverted the bands."], "caution": "Some of these results are doubtful; see the notes after them.", "structure": {"cell": {"a": 7.875, "b": 13.448, "c": 9.385, "beta": 105.97}, "sites": [["Cs", "4g", 0, 0.1654, 0], ["U", "4h", 0, 0.3327, 0.5], ["Pu", "2c", 0, 0, 0.5], ["Te", "4i", 0.2763, 0, 0.309], ["Te", "8j", 0.232, 0.1678, 0.6927]], "relaxed_in": "r²SCAN+rVV10", "starting_structure": "a calculated one from the Alexandria database"}, "values": {"magnetic_order": "ferromagnetic", "kind_of_order_is_decided_in_this_method": false, "net_moment_μB_per_formula_unit": 10.0, "magnetisation_T": 0.24, "site_moments_μB": {"U": 2.48, "Pu": 4.97, "Te1": -0.09, "Te2": -0.08}, "with_spin_orbit": {"sizes_of_spin_moments_μB": {"U": 2.35, "Pu": 4.78}, "net_spin_moment_μB_per_formula_unit": 9.65}, "without_it_on_the_same_k_points": {"sizes_of_spin_moments_μB": {"U": 2.48, "Pu": 4.97}, "net_spin_moment_μB_per_formula_unit": 10.0}, "list_of_orders": [{"order": "spins opposed in none of the Pu–U pairs at 4.49 Å, none of the U–U pairs at 4.51 Å and all at 9.39 Å", "energy_meV_per_magnetic_atom": -41}, {"order": "spins opposed in all of the Pu–U pairs at 4.49 Å, 2/3 of the U–U pairs at 4.51 Å and half at 9.39 Å", "energy_meV_per_magnetic_atom": -15.4}, {"order": "parallel spins", "energy_meV_per_magnetic_atom": 0}, {"order": "Pu opposed to U (spins opposed in all of the Pu–U pairs at 4.49 Å, none of the U–U pairs at 4.51 Å and none at 9.39 Å)", "energy_meV_per_magnetic_atom": 11.8}]}, "ground_state": {"method": "r²SCAN+rVV10", "program": "dft", "energy_above_hull_meV_per_atom": 8}, "notes_on_the_results": {"notes": ["By their coarse meshes of k-points, the list's energies can be several meV off.", "The magnetic order is undecided, since the lowest states are too close to rank with confidence. One of them has opposed spins and no net moment, and the values are for another.", "This is the lowest state found from 11 collinear starts. The list's distances and energies, per U or Pu atom, are from rougher runs with fewer k-points, on the structure relaxed from parallel spins. With the two compared states relaxed and with the full k-points, the best other state lies within 0.1 meV per U or Pu atom of it. The list leaves out further states, from +10.2 up.", "The rougher runs and the final ones disagree by far more than their k-points explain, so they probably reached different fillings of the orbitals. So the differences from parallel spins in the list aren't couplings of the spins, and the order is in doubt.", "In r²SCAN+rVV10, a gap as narrow as this crystal's is often half the real one, or less."]}}